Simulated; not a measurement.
{"formula": "Sn5O2(PO4)2", "space_group": "P-1", "property": "Seebeck coefficient against doping and temperature", "of": {"carriers": "electrons"}, "method": {"name": "Boltzmann equation at a constant relaxation time, on HSE06's bands with spin–orbit coupling, as our own script fitted them to its levels and r²SCAN's", "program": "The DFT code and BoltzTraP2 26.3.1", "known_error": "In our only tests with gaps over 1 eV in r²SCAN, on three oxides and TiCoSb, whose gaps reach 2.2 eV, it fell short of all 14 measured coefficients, typically by a third. Our checks add no k-points between the lines that a note describes, so a value can occasionally be off by several times what they show, above all where many bands cross near an edge, as in a supercell."}, "notes": ["Each mass is that of one parabolic band with as many electrons and the same conductivity or Seebeck coefficient.", "While one sign of carrier conducts, the coefficient depends on how the relaxation time changes with energy, and not on its length. The second set of values has scattering in proportion to the density of states, which in doped crystals missed measurements by more, nearly always falling short, and sometimes had the wrong sign.", "The highest power factor is sought among the dopings of 10¹⁷ to 10²¹ per cm³ that give the coefficient the carriers' own sign, and leave the Fermi level within 0.5 eV of the gap.", "Doping only moves the Fermi level in the static crystal's bands, which is crude at 10²¹ per cm³. Phonon drag and polarons are left out, and whether the crystal can be so doped or so heated isn't calculated.", "The remaining notes are on the crystal's structure and ground state.", "The gap in r²SCAN is typically 20 to 30% too narrow, by our tests."], "caution": "Some of these results are doubtful; see the notes after them.", "values": {"net_doping_per_cm3": [1e+18, 1e+19, 1e+20, 1e+21], "seebeck_coefficient_microvolt_per_K": {"300 K": [-502, -304, -112, -25], "600 K": [-567, -369, -175, -46], "900 K": [-617, -419, -225, -72]}, "seebeck_coefficient_with_scattering_by_density_of_states_microvolt_per_K": {"300 K": [-492, -294, -102, 79], "600 K": [-544, -345, -145, 49], "900 K": [-578, -380, -180, 12]}, "seebeck_coefficient_by_axis_microvolt_per_K": {"best conducting": {"300 K": [-504, -306, -115, -14], "600 K": [-568, -370, -175, -27], "900 K": [-612, -414, -218, -48]}, "second": {"300 K": [-498, -300, -107, -38], "600 K": [-563, -365, -172, -67], "900 K": [-621, -423, -231, -96]}, "third": {"300 K": [null, null, null, null], "600 K": [null, null, null, null], "900 K": [null, null, null, null]}}, "conductivity_over_relaxation_time_1e18_per_ohm_m_s": {"300 K": [0.032, 0.32, 3.0, 14], "600 K": [0.028, 0.28, 2.6, 12], "900 K": [0.021, 0.21, 2.0, 11]}, "conductivity_over_relaxation_time_by_axis_1e18_per_ohm_m_s": {"best conducting": {"300 K": [0.058, 0.57, 5.6, 26], "600 K": [0.051, 0.51, 4.8, 22], "900 K": [0.039, 0.39, 3.6, 18]}, "second": {"300 K": [0.039, 0.38, 3.6, 16], "600 K": [0.032, 0.32, 3.0, 14], "900 K": [0.025, 0.25, 2.3, 13]}, "third": {"300 K": [null, null, null, null], "600 K": [null, null, null, null], "900 K": [null, null, null, null]}}, "fermi_level_above_the_conduction_band_bottom_eV": {"300 K": [-0.1, -0.03, 0.05, 0.28], "600 K": [-0.24, -0.12, 0.02, 0.25], "900 K": [-0.41, -0.23, -0.03, 0.22]}, "conductivity_mass_in_electron_masses": {"300 K": [0.88, 0.88, 0.93, 2.0], "600 K": [1.0, 1.0, 1.1, 2.3], "900 K": [1.3, 1.3, 1.4, 2.7]}, "seebeck_mass_in_electron_masses": {"300 K": [1.1, 1.0, 0.89, 0.83], "600 K": [0.88, 0.88, 0.83, 0.77], "900 K": [0.87, 0.87, 0.86, 0.83]}, "highest_power_factor_over_relaxation_time_1e10_W_per_m_K2_s": {"300 K": 4.4, "600 K": 8.0, "900 K": 11}, "doping_at_that_power_factor_per_cm3": {"300 K": 5e+19, "600 K": 1e+20, "900 K": 2e+20}, "seebeck_coefficient_at_that_power_factor_microvolt_per_K": {"300 K": -170, "600 K": -175, "900 K": -177}, "gap_of_these_bands_eV": 3.53}, "structure": {"cell": {"a": 7.209, "b": 7.233, "c": 12.994, "alpha": 88.56, "beta": 86.54, "gamma": 61.73}, "sites": [["Sn", "2i", -0.0023, 0.3064, 0.3349], ["Sn", "2i", 0.062, 0.7664, 0.3684], ["Sn", "2i", 0.1964, 0.194, 0.8819], ["Sn", "2i", 0.325, 0.6928, 0.1249], ["Sn", "2i", 0.4432, 0.7828, 0.6414], ["P", "2i", 0.0617, 0.8029, 0.8954], ["P", "2i", 0.4768, 0.2385, 0.6223], ["O", "2i", 0.061, 0.7084, 0.212], ["O", "2i", 0.0792, 0.7089, 0.0062], ["O", "2i", 0.1112, 0.6266, 0.8172], ["O", "2i", 0.1154, 0.9093, 0.6494], ["O", "2i", 0.1673, 0.025, 0.1144], ["O", "2i", 0.2232, 0.8839, 0.8808], ["O", "2i", 0.3194, 0.4737, 0.6134], ["O", "2i", 0.3473, 0.7908, 0.3051], ["O", "2i", 0.3582, 0.1197, 0.6655], ["O", "2i", 0.4105, 0.8519, 0.4824]], "relaxed_in": "r²SCAN", "starting_structure": "a calculated one from the Materials Project"}, "ground_state": {"method": "r²SCAN", "program": "dft", "energy_above_hull_meV_per_atom": 0, "magnetic_order": "none"}, "notes_on_the_results": {"notes": ["The bands are r²SCAN's, corrected by a fit to HSE06's own levels at 37 k-points. Near the edges the fit misses a point that is left out of it by about 3 meV, on average.", "The bands have a gap of 3.53 eV, against a gap of 3.01 eV in r²SCAN with spin–orbit coupling.", "The sums count the calculated bands' states within 1.2 eV of the band edges, with BoltzTraP2's limit on the Fermi function's argument (fd._FD_XMAX) set to 60. For the second set, our script finds the mean squared velocity at each energy in bins of 0.005 meV, on up to eight randomly shifted k-meshes.", "BoltzTraP2 interpolated the bands from 338 k-points that symmetry leaves distinct, and misses further points near the edges by about 3 meV. The crystal's lattice planes lie up to 13.0 Å apart, so each k-point near a band edge was put on a line of 12 across the zone, at right angles to those planes. As a check, the sums were repeated with lines of half as many, and with a Fourier series that is smoother from one line to the next, each time with other random shifts. That changes the given tables of Seebeck coefficients and conductivities by 5% or less, with a coefficient's size taken as at least 86 μV/K and at most 500. Any that it changes by over 5%, or doesn't give, is null, as is an axis's coefficient wherever its conductivity is. So is any mass or power factor that rests on one, or itself changes by over 10%, or whose best doping isn't settled. The values along an axis are null wherever it conducts under 2% as well as the best, since the fit's errors of a few meV can exceed the bands' own dispersion along it.", "The values without an axis are for grains of all orientations side by side. In so low a symmetry the axes are the conductivity's principal ones, which are found anew at each doping and temperature. It can conduct under 5% as well along the third as it does at best, so the coefficient there is of little use."]}, "run_times": {"this_property": ["r²SCAN+SOC single point with band energies, 6 runs (34 atoms, 18 k-points): from 25 s (bands at 4 k-points) to 85 s (bands at 54 k-points) on 16 vCPUs, summing to 6.2 min.", "Gaussian-process model of a hybrid's correction to the bands, 3 runs: 1 to 2 s each on 4 vCPUs (AMD EPYC), summing to 4 s.", "HSE06+SOC single point with band energies, 5 runs (34 atoms, 12 k-points, bands at 6 k-points, light settings): 5.3 to 8.0 min each on 8 vCPUs (AMD EPYC), summing to 33 min.", "r²SCAN+SOC single point with band energies, 4 runs (34 atoms, 18 k-points, bands at 48 k-points): 3.5 to 6.2 min each on 16 vCPUs (Intel Xeon), summing to 19 min.", "BoltzTraP2, band interpolation and Boltzmann transport, 3 runs (34 atoms, 12 bands): from 12 s to 17 s (both of those: 338 irreducible k-points) on 4 vCPUs (AMD EPYC), summing to 44 s.", "Together these used 11 vCPU-hours."]}}